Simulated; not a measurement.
{"formula": "CoGeTe", "space_group": "Pbca", "property": "point defect", "of": {"defect": "Br on Te's site"}, "method": {"name": "HSE06 supercell at one k-point, with the atoms held where r²SCAN left them after a search in PBEsol, and corrected for its size", "program": "VASP 6.6.1, with our DFT code for the band gap and the permittivities, and pydefect 0.10.1 for the correction"}, "caution": "Some of these results are doubtful; see the notes after them.", "structure": {"cell": {"a": 6.168, "b": 6.208, "c": 11.128}, "sites": [["Co", "8c", 0, 0.1105, 0.1108], ["Ge", "8c", 0.1631, 0.2256, 0.9315], ["Te", "8c", 0.1184, 0.0093, 0.6755]], "relaxed_in": "r²SCAN", "starting_structure": "a calculated one from the Materials Project"}, "values": {"stable_charges": null, "transition_levels": null}, "ground_state": {"method": "r²SCAN", "program": "our DFT code", "energy_above_hull_meV_per_atom": 18, "magnetic_order": "none"}, "notes_on_the_results": {"notes": ["Charges from +1 to −1 were calculated, in a supercell of 96 atoms whose images lie 12.4 Å apart. There, at one mean-value k-point, away from Γ, VASP relaxed ten defect structures with PBEsol, and then, with r²SCAN, the best at each charge that the defect held. A relaxation stops, often at its first step in the second functional, once it is predicted to gain under 4 meV more in the first or 8 meV in the second, and that gain is counted. One that runs out of steps may have up to 50 meV left. The size correction (after Kumagai and Oba) uses a static permittivity of 31 to 33 by axis, from our DFT code's perturbation theory with r²SCAN. That functional gives this crystal a direct gap of only 0.34 eV, so the permittivity is a rough one, from a coarse k-mesh that avoids the points of high symmetry.", "VASP then ran HSE06 on two of the defect's structures and on the perfect cell, with the atoms held. Those are the states that were stable in r²SCAN or might become so, and the hybrid hasn't tested any other charge. The valence-band top is the perfect cell's highest level, moved by r²SCAN's step from its k-point to the true top, and the gap of 0.8 eV is HSE06's by our DFT code. These values leave out spin–orbit coupling, which hardly changes the ground state's gap.", "Its levels in HSE06 aren't settled, since not every run finished soundly.", "Counting from the valence-band top, the study from r²SCAN's energies, in the same gap, has (+1/0) shallow, about 0.01 eV from the conduction-band bottom by a hydrogen-like model.", "These further numbers aren't settled. HSE06 has only a state at a charge of +1, and so no level.", "The remaining notes are on the crystal's structure and ground state.", "The ground state's band edges weren't searched for again with spin–orbit coupling, so its gap with that may be too wide.", "In r²SCAN, a gap as narrow as this crystal's is often half the real one, or less."], "on_the_method": {"known_error": "Twenty donors' levels were 0.13 eV from measured ones on average, but the eight deeper than 0.1 eV were 0.3 off and the worst 1.2."}}, "run_times": {"this_property": ["Our DFT code, r²SCAN single point (24 atoms, 24 k-points): 14 s on 4 vCPUs (AMD EPYC).", "Our DFT code, HSE06 single point with band energies, 3 runs (24 atoms, 54 k-points): from 6.4 min (bands at 4 k-points) to 9.2 min (bands at 10 k-points) on 32 vCPUs (AMD EPYC), summing to 24 min.", "Our DFT code, HSE06 single point (24 atoms, 54 k-points): 3.9 min on 32 vCPUs (AMD EPYC).", "Our DFT code, r²SCAN single point with band energies (24 atoms, 75 k-points, bands at 4 k-points): 10 s on 16 vCPUs (AMD EPYC).", "Our DFT code, r²SCAN DFPT permittivity and Born charges with their ground state (24 atoms, 18 k-points): 14 min on 16 vCPUs (AMD EPYC).", "Our DFT code, r²SCAN DFPT Γ-point phonons with their ground state (24 atoms, 18 k-points): 1.7 h on 16 vCPUs (AMD EPYC).", "pydefect, finite-size charge corrections, 10 runs: 2 to 4 s each on 4 vCPUs, summing to 29 s.", "Its runs, timed or not, include those on the perfect crystal, and the semilocal search for the defect's structures."]}}